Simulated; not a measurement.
{"formula": "NdAlO3", "space_group": "R-3c", "property": "relaxed structure and ground state", "method": {"name": "r²SCAN+rVV10", "program": "our DFT code", "in_general": "The crystal is relaxed with density functional theory in our DFT code, a plane-wave PAW code, using r²SCAN+rVV10, with spin. That is r²SCAN, a meta-GGA functional, with the nonlocal rVV10 term for dispersion forces. DFT starts from a learned potential's guess (PET-MAD or PET-OMat) where that lies near the starting structure, and from the starting structure too where the guess goes far. A few collinear magnetic orders are tried wherever a moment survives, and the relaxation keeps the starting symmetry unless such an order lowers it. All this is at 0 K, for perfectly ordered crystals, without zero-point energy, spin–orbit coupling or a Hubbard U.", "caveats": ["Holding 4f in the core leaves false steps in formation energy. Beyond La's own error against measurement, our sesquioxides in plain r²SCAN are bound too weakly by 0.4 eV for each Pr, 0.25 for Nd and 0.1 for Sm, and too strongly by up to 0.1 for Tb to Er and 0.2 for Tm.", "The steps are smaller in alloys. The energy above competing phases mostly cancels these steps. A frozen 4f shell overstates the lanthanides' contraction. In our r²SCAN tests against measured cells, insulators' volumes were typically 2% too large with Pr or Nd and 1 to 2% too small with Dy to Tm, against 0.5% too large with Y, La or Lu.", "Our PAW files hold the 4f electrons of Nd in the core, as those of a trivalent ion, so its 4f moments and levels are left out unless a method treats that shell by name."]}, "notes": ["Nd is calculated as trivalent, with its 4f electrons held in the core, so their moment and levels are left out. Its PAW file is pslibrary's, regenerated by Quantum ESPRESSO 7.5's atomic code with an added f projector that was set by agreement with VASP.", "Holding 4f in the core leaves false steps in formation energy. Beyond La's own error against measurement, our sesquioxides in plain r²SCAN are bound too weakly by 0.4 eV for each Pr, 0.25 for Nd and 0.1 for Sm, and too strongly by up to 0.1 for Tb to Er and 0.2 for Tm. Gd's and Lu's, with 4f in the valence, are 0.15 and 0.2 too weak on that scale. The steps are smaller in alloys. The energy above competing phases mostly cancels these steps. A frozen 4f shell overstates the lanthanides' contraction. In our r²SCAN tests against measured cells, insulators' volumes were typically 2% too large with Pr or Nd and 1 to 2% too small with Dy to Tm, against 0.5% too large with Y, La or Lu."], "values": {"volume_Å3_per_atom": 10.53, "density_g_per_cm3": 6.92, "formation_energy_eV_per_atom": -3.656, "band_gap_eV": 4.72, "least_direct_gap_eV": 4.75, "magnetic_order_without_4f_moments": "none"}, "structure": {"cell": {"a": 5.321, "c": 12.881}, "sites": [["Nd", "6a", 0, 0, 0.25], ["Al", "6b", 0, 0, 0], ["O", "18e", 0.4525, 0, 0.25]], "relaxed_in": "r²SCAN+rVV10", "starting_structure": "a calculated one from the Materials Project", "before_relaxation": {"space_group": "R-3c", "cell": {"a": 5.331, "c": 12.89}, "sites": [["Nd", "6a", 0, 0, 0.25], ["Al", "6b", 0, 0, 0], ["O", "18e", 0.4509, 0, 0.25]]}}, "notes_on_the_results": {"notes": ["Relaxed NdAlO₃: space group R-3c, 10 atoms in the primitive cell, 10.53 Å³ per atom, 6.92 g/cm³", "Neighbours: Nd has 12 O (3 at 2.41, 6 at 2.65 and 3 at 2.91 Å) [NdO₁₂ cuboctahedron]. Al has 6 O at 1.89 Å [AlO₆ octahedron]. O has 2 Al at 1.89 Å (165° apart) and 4 Nd (1 at 2.41, 2 at 2.65 and 1 at 2.91 Å). The shortest Nd–Al distance is 3.22 Å, Nd–Nd 3.75 Å and Al–Al 3.75 Å.", "Formation energy: −3.656 eV per atom, from double hcp Nd (space group P6_3/mmc), fcc Al (space group Fm-3m) and O₂ molecules.", "Magnetism: no moments survive from a start with parallel spins. Nd's 4f moment is left out, since its 4f electrons are held in the core.", "Band gap (r²SCAN+rVV10): 4.72 eV, indirect, from the zone-boundary point k = (0, 0.5, 1) to Γ. The least direct gap is 4.75 eV, at Γ. Here k is in the reciprocal axes of the conventional cell."]}, "run_times": {"this_calculation": ["Our DFT code, r²SCAN+rVV10 single point, 2 runs (10 atoms): 5 s (7×7×7 k-mesh) and 8 s (108 k-points, spin-polarised) on 4 vCPUs (AMD EPYC).", "Our DFT code, r²SCAN+rVV10 relaxation (10 atoms, 108 k-points, 6 steps): 14 s on 4 vCPUs (AMD EPYC).", "Our DFT code, r²SCAN+rVV10 single point with band energies, 2 runs (10 atoms, 108 k-points): 4 s (bands at 16 k-points) and 5 s (bands at 66 k-points) on 4 vCPUs (AMD EPYC).", "Together these used 2.4 vCPU-minutes."]}}